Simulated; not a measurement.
{"formula": "AgCuHgSiSe4", "space_group": "I-4", "property": "relaxed structure and formation energy", "method": {"name": "r²SCAN", "program": "dft", "known_error": "On compounds other than oxides and halides in our tests, it missed measured formation enthalpies by 0.06 eV per atom and volumes by 1.6% on average. Its competing phases and elements may have used one too. Put on one zero, their energies agreed within 0.13 meV per atom in nine of ten, but about one magnetic run in fifty ended in another state."}, "notes": ["A learned potential took the relaxation's first steps, and DFT finished it. No distortion of lower symmetry was looked for, except any that an order of spins or orbitals brings, so the crystal may be unstable against one.", "The values with spin–orbit coupling rest on a further run, with no atom moved. All the others leave it out.", "The hull is built from a list of measured and predicted phases of these elements, in the same method. Most of those were relaxed by a learned potential and then loosely by DFT, which in a few left the potential's cell as it was.", "In our tests the cohesive energies of 22 transition metals missed by 0.4 eV per atom on average, and a compound carries its elements' errors in proportion.", "Our list of phases has no other structure of this formula, so none was compared.", "r²SCAN puts Cu's and Ag's filled d levels too high, so such a compound's gap is typically 0.6 to 1.1 eV too narrow, and can close."], "caution": "Some of these results are doubtful; see the notes after them.", "structure": {"cell": {"a": 5.864, "c": 11.209}, "sites": [["Ag", "2a", 0, 0, 0], ["Cu", "2b", 0, 0, 0.5], ["Hg", "2c", 0, 0.5, 0.25], ["Si", "2d", 0, 0.5, 0.75], ["Se", "8g", 0.2034, 0.2641, 0.6251]], "relaxed_in": "r²SCAN", "before_relaxation": {"source": "a calculated one from the Open Quantum Materials Database", "space_group": "I-4", "cell": {"a": 5.937, "c": 11.292}, "sites": [["Ag", "2a", 0, 0, 0], ["Cu", "2b", 0, 0, 0.5], ["Hg", "2c", 0, 0.5, 0.25], ["Si", "2d", 0, 0.5, 0.75], ["Se", "8g", 0.2034, 0.2647, 0.6242]]}}, "values": {"formation_energy_eV_per_atom": -0.334, "energy_above_hull_meV_per_atom": 8, "cohesive_energy_eV_per_atom": 3.08, "band_gap_eV": 0.17, "gap_is_direct": true, "least_direct_gap_eV": 0.17, "density_g_per_cm3": 6.17, "volume_Å3_per_atom": 24.09, "magnetic_order": "none", "formation_energy_with_spin_orbit_eV_per_atom": -0.334, "band_gap_with_spin_orbit_eV": 0.13, "least_direct_gap_with_spin_orbit_eV": 0.13, "dimensions_of_bonding": 3, "is_polar": false, "nearest_neighbours_Å": {"Si–Se": 2.3, "Cu–Se": 2.41, "Ag–Se": 2.63, "Hg–Se": 2.72}, "neighbours": {"Ag": "4 Se at 2.63 Å [AgSe₄ tetrahedron, angles 107 to 116°]", "Cu": "4 Se at 2.41 Å [CuSe₄ tetrahedron]", "Hg": "4 Se at 2.72 Å [HgSe₄ tetrahedron, angles 105 to 118°]", "Si": "4 Se at 2.30 Å [SiSe₄ tetrahedron, angles 105 to 112°]", "Se": "1 Si at 2.30 Å, 1 Cu at 2.41 Å, 1 Ag at 2.63 Å and 1 Hg at 2.72 Å"}, "lowest_mixture_of_other_formulas": [{"formula": "Cu2HgSiSe4", "space_group": "Pmn2_1", "share_of_atoms": 0.5, "formation_energy_eV_per_atom": -0.353, "structure_is_from": "the Materials Project"}, {"formula": "Ag8SiSe6", "space_group": "Pmn2_1", "share_of_atoms": 0.234, "formation_energy_eV_per_atom": -0.249, "structure_is_from": "Alexandria"}, {"formula": "Hg2SiSe4", "space_group": "I-4", "share_of_atoms": 0.219, "formation_energy_eV_per_atom": -0.377, "structure_is_by_analogy": true}, {"formula": "SiSe2", "space_group": "P2_1/c", "share_of_atoms": 0.047, "formation_energy_eV_per_atom": -0.526, "structure_is_by_analogy": true}], "energy_above_that_mixture_meV_per_atom": 8}, "notes_on_the_results": {"notes": ["With a gap as narrow as this crystal's, r²SCAN can put the wrong valley lowest, as it does in Ge.", "Through its 4 Se, Ag shares corners with 4 Cu, 4 Hg and 4 Si. Through its 4 Se, Cu shares corners with 4 Ag, 4 Hg and 4 Si. Through its 4 Se, Hg shares corners with 4 Ag, 4 Cu and 4 Si. Through its 4 Se, Si shares corners with 4 Ag, 4 Cu and 4 Hg.", "The formation energy is relative to fcc Ag, fcc Cu, solid Hg, diamond Si and trigonal Se.", "The SiSe₂ in the mixture lies 9 meV per atom below a measured form, which is in space group Ibam (COD 2107125).", "No moments survive from a start with parallel spins.", "The band gap is direct, at Γ.", "Spin–orbit coupling changes the gap by at most a third, and on average narrows the direct gaps by under a third of the least one, so the bands are taken not to be inverted by it."]}, "run_times": {"relaxation_and_ground_state": ["The learned potential PET-MAD, first guess at the structure, which DFT may not use (8 atoms): 17 s on 4 vCPUs (AMD EPYC).", "r²SCAN single point, 6 runs (8 atoms): from 6 s (75 k-points, light settings) to 15 s (200 k-points) on 4 vCPUs, summing to 62 s.", "r²SCAN relaxation (8 atoms, 5×5×5 k-mesh, 5 steps): 18 s on 4 vCPUs (AMD EPYC).", "r²SCAN single point with band energies, 2 runs (8 atoms, 128 k-points): 9 s (bands at 3 k-points) and 25 s (bands at 97 k-points) on 4 vCPUs (AMD EPYC).", "r²SCAN+SOC single point with band energies, 2 runs (8 atoms, 75 k-points): 11 s (bands at 8 k-points) and 22 s (with a search for the band edges over many further k-points) on 16 vCPUs (AMD EPYC).", "Together these used 18 vCPU-minutes."]}}